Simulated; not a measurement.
{"formula": "C12H19Cl3N2O", "space_group": "P1", "property": "effective masses", "method": {"name": "r²SCAN+rVV10 without spin–orbit coupling or phonons, as the bare bands' conductivity masses, averaged over each edge's carriers at 300 K", "program": "The DFT code and BoltzTraP2 26.3.1"}, "notes": ["A carrier's mass is the harmonic mean over directions.", "The distance to the next band is the least at one k-point, among the states within 0.1 eV of the edge.", "A density-of-states mass gives the effective density of states at 300 K, and can lie under the conductivity mass where a band isn't parabolic.", "Values are capped at 50 mₑ. A heavier mass is only rough, and the interpolation's noise can make it far too light.", "Coordinates of k are in the reciprocal axes of the conventional cell.", "The remaining notes are on the crystal's structure and ground state.", "In a crystal of molecules, the gap in r²SCAN+rVV10 was typically 35 to 45% narrower than by G₀W₀ in our tests."], "values": {"electron_mass_mₑ": 14, "electron_masses_by_direction_mₑ": {"along a": 5.0, "at 2° from c": "over 50", "normal to the ac plane": "over 50"}, "electron_density_of_states_mass_mₑ": 11, "effective_density_of_conduction_states_at_300_K_per_cm3": 9.4e+20, "conduction_bottom_at": "near k = (0.11, 0.08, −0.11)", "distance_to_the_next_conduction_band_eV": 0.09, "hole_mass_mₑ": 10, "hole_masses_by_direction_mₑ": {"at 11° from b": 4.8, "at 8° from a": 12, "normal to the ab plane": "over 50"}, "hole_density_of_states_mass_mₑ": 6.6, "effective_density_of_valence_states_at_300_K_per_cm3": 4.2e+20, "valence_top_at": "zone-boundary point k = (0, 0.5, 0)", "distance_to_the_next_valence_band_eV": 0.01}, "structure": {"cell": {"a": 6.847, "b": 9.072, "c": 11.712, "alpha": 76.67, "beta": 88.15, "gamma": 86.66}, "sites": [["C", "1a", 0, 0, 0], ["C", "1a", 0.0058, 0.474, 0.9117], ["C", "1a", 0.0077, 0.3306, 0.6008], ["C", "1a", 0.0085, 0.1444, 0.3094], ["C", "1a", 0.0791, 0.0571, 0.6589], ["C", "1a", 0.1025, 0.4484, 0.2975], ["C", "1a", 0.1285, 0.2042, 0.652], ["C", "1a", 0.1424, 0.6126, 0.2937], ["C", "1a", 0.1734, 0.6969, 0.166], ["C", "1a", 0.1842, 0.1804, 0.3526], ["C", "1a", 0.2115, 0.9645, 0.0374], ["C", "1a", 0.2314, 0.3285, 0.3478], ["C", "1a", 0.3075, 0.1068, 0.051], ["C", "1a", 0.3311, 0.8911, 0.9519], ["C", "1a", 0.6746, 0.5835, 0.9589], ["C", "1a", 0.6987, 0.371, 0.8563], ["C", "1a", 0.7769, 0.1525, 0.5636], ["C", "1a", 0.7952, 0.5116, 0.8729], ["C", "1a", 0.8292, 0.2993, 0.5582], ["C", "1a", 0.8449, 0.7792, 0.7464], ["C", "1a", 0.851, 0.8691, 0.6189], ["C", "1a", 0.8852, 0.2689, 0.2572], ["C", "1a", 0.9018, 0.03, 0.6142], ["C", "1a", 0.9284, 0.4174, 0.2516], ["H", "1a", 0.005, 0.3944, 0.9972], ["H", "1a", -0.002, 0.5573, 0.5312], ["H", "1a", 0.0093, 0.6642, 0.3267], ["H", "1a", 0.0408, 0.6944, 0.1177], ["H", "1a", 0.0795, 0.5742, 0.9205], ["H", "1a", 0.0917, 0.4222, 0.8496], ["H", "1a", 0.113, 0.7806, 0.5857], ["H", "1a", 0.1234, 0.9041, 0.2152], ["H", "1a", 0.1827, 0.964, 0.6948], ["H", "1a", 0.1957, 0.4936, 0.6123], ["H", "1a", 0.2312, 0.1579, 0.1169], ["H", "1a", 0.2972, 0.644, 0.1266], ["H", "1a", 0.2615, 0.7943, 0.933], ["H", "1a", 0.3051, 0.19, 0.9673], ["H", "1a", 0.3473, 0.9741, 0.8691], ["H", "1a", 0.3603, 0.8549, 0.1884], ["H", "1a", 0.3664, 0.3504, 0.3851], ["H", "1a", 0.4177, 0.6529, 0.3209], ["H", "1a", 0.4596, 0.0789, 0.0766], ["H", "1a", 0.4764, 0.8541, 0.9866], ["H", "1a", 0.5305, 0.6228, 0.9232], ["H", "1a", 0.5477, 0.4003, 0.8291], ["H", "1a", 0.6553, 0.4985, 0.0403], ["H", "1a", 0.6384, 0.1344, 0.528], ["H", "1a", 0.6501, 0.628, 0.7212], ["H", "1a", 0.7066, 0.8695, 0.5813], ["H", "1a", 0.6983, 0.2866, 0.9394], ["H", "1a", 0.745, 0.678, 0.9807], ["H", "1a", 0.7333, 0.8316, 0.795], ["H", "1a", 0.7769, 0.3208, 0.7905], ["H", "1a", 0.8223, 0.509, 0.2165], ["H", "1a", 0.827, 0.9809, 0.2917], ["H", "1a", 0.8868, 0.574, 0.697], ["H", "1a", 0.9155, 0.055, 0.0607], ["H", "1a", 0.926, 0.8983, 0.9951], ["H", "1a", 0.9875, 0.7763, 0.786], ["H", "1a", 0.9985, 0.0762, 0.9129], ["H", "1a", 1.0004, 0.9223, 0.3924], ["O", "1a", 0.2967, 0.6277, 0.3663], ["O", "1a", 0.983, 0.7964, 0.5496], ["N", "1a", 0.0538, 0.4766, 0.5985], ["N", "1a", 0.2173, 0.8576, 0.1585], ["N", "1a", 0.7929, 0.6209, 0.7525], ["N", "1a", 0.9658, -0.0046, 0.3142], ["Cl", "1a", 0.3447, 0.0297, 0.4142], ["Cl", "1a", 0.3513, 0.237, 0.706], ["Cl", "1a", 0.3573, 0.6971, 0.6955], ["Cl", "1a", 0.6527, 0.7807, 0.2169], ["Cl", "1a", 0.6644, 0.233, 0.2022], ["Cl", "1a", 0.6718, 0.4523, 0.4984]], "relaxed_in": "r²SCAN+rVV10", "starting_structure": "a measured one from the Crystallography Open Database"}, "ground_state": {"method": "r²SCAN+rVV10", "program": "dft", "energy_above_hull_meV_per_atom": 175, "magnetic_order": "none"}, "notes_on_the_results": {"notes": ["Electrons, whose edge lies at a point near k = (0.11, 0.08, −0.11): 4.97 mₑ along a, 79 at 2° from c and 300 normal to the ac plane, with a harmonic mean of 13.8. Their density-of-states mass, with all bands and valleys, is 11.2 mₑ. At the edge's own wavevector, the next band lies 0.14 eV higher. Among the states within 0.1 eV of the edge, that vertical distance falls to about 0.09 eV.", "Holes, whose edge lies at the zone-boundary point k = (0, 0.5, 0): 4.78 mₑ at 11° from b, 11.7 at 8° from a and 270 normal to the ab plane, with a harmonic mean of 10.1. Their density-of-states mass, with all bands and valleys, is 6.58 mₑ. At the edge's own wavevector, the next band lies 0.14 eV lower. Among the states within 0.1 eV of the edge, that vertical distance falls to about 0.01 eV."], "on_the_method": {"known_error": "We have no test on crystals of molecules or on bands as narrow as its electrons' and holes', whose masses depend strongly on the functional, and whose real carriers often hop as small polarons."}}, "run_times": {"this_property": ["r²SCAN+rVV10 single point with band energies, 5 runs (74 atoms, 18 k-points): from 12 s (bands at 1 k-point) to 3.7 min (bands at 320 k-points) on 16 vCPUs, summing to 11 min.", "BoltzTraP2, band interpolation and Boltzmann transport (74 atoms, 6 bands, 267 irreducible k-points): 2 s on 4 vCPUs (AMD EPYC).", "Together these used 2.9 vCPU-hours."]}}